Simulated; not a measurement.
{"formula": "Fr2Tl3F5", "space_group": "C2/m", "property": "effective masses", "method": {"name": "r²SCAN without spin–orbit coupling or phonons, as the bare bands' conductivity masses, averaged over each edge's carriers at 300 K", "program": "The DFT code and BoltzTraP2 26.3.1", "known_error": "Without spin–orbit coupling, masses in compounds of Tl, Pb, Bi, Po or At can be far off, and in our tests on two lead chalcogenides were about four times the measured ones or more."}, "notes": ["A carrier's mass is the harmonic mean over directions.", "The distance to the next band is the least at one k-point, among the states within 0.1 eV of the edge.", "Spin–orbit coupling on its heavy atoms can change the masses markedly.", "Coordinates of k are in the reciprocal axes of the conventional cell.", "The remaining notes are on the crystal's structure and ground state.", "Nearly all the compounds of Fr from which the hull is built are copies of like elements' compounds, so a missing competing phase is likelier than usual.", "Without spin–orbit coupling, the gap in r²SCAN of a halide of Tl or Pb is typically about 10% too narrow.", "With spin–orbit coupling a gap in r²SCAN is usually too narrow, so it needn't be nearer the real one than the gap without."], "values": {"electron_mass_mₑ": 0.63, "electron_masses_by_direction_mₑ": {"along b": 0.35, "at 20° from [101]": 0.84, "at 3° from [10−1]": 1.3}, "electron_density_of_states_mass_mₑ": 1.2, "effective_density_of_conduction_states_at_300_K_per_cm3": 3.4e+19, "conduction_bottom_at": "zone-boundary point k = (0.5, 0.5, 0)", "distance_to_the_next_conduction_band_eV": 0.42, "hole_mass_mₑ": 2.3, "hole_masses_by_direction_mₑ": {"at 15° from the normal to the bc plane": 1.6, "along b": 1.7, "at 15° from c": 12}, "hole_density_of_states_mass_mₑ": 4.7, "effective_density_of_valence_states_at_300_K_per_cm3": 2.5e+20, "valence_top_at": "zone-boundary point k = (0.5, 0.5, 0)", "distance_to_the_next_valence_band_eV": 0.2}, "structure": {"cell": {"a": 14.37, "b": 4.094, "c": 10.365, "beta": 125.42}, "sites": [["Fr", "4i", 0.1737, 0, 0.7674], ["Tl", "2a", 0, 0, 0], ["Tl", "4i", 0.3873, 0, 0.6287], ["F", "2d", 0, 0.5, 0.5], ["F", "4i", 0.1951, 0, 0.3009], ["F", "4i", 0.4135, 0, 0.0925]], "relaxed_in": "r²SCAN", "starting_structure": "a guess, made by putting other elements into another crystal's structure, with its cell estimated from like compounds, by learned potentials and a fit to DFT's volumes"}, "ground_state": {"method": "r²SCAN", "program": "dft", "energy_above_hull_meV_per_atom": 43, "magnetic_order": "none"}, "run_times": {"this_property": ["r²SCAN single point with band energies (10 atoms, 40 k-points, bands at 69 k-points): 19 s on 4 vCPUs (Intel Xeon).", "r²SCAN single point with band energies, 4 runs (10 atoms, 40 k-points): from 20 s (bands at 259 k-points) to 34 s (bands at 272 k-points) on 16 vCPUs (Intel Xeon), summing to 95 s.", "BoltzTraP2, band interpolation and Boltzmann transport (10 atoms, 4 bands, 576 irreducible k-points): 6 s on 4 vCPUs (AMD EPYC).", "Together these used 27 vCPU-minutes."]}}